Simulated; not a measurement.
{"formula": "LuNi5Sn", "space_group": "Pnma", "property": "Mössbauer parameters", "of": {"nucleus": "119Sn"}, "method": {"name": "r²SCAN", "program": "dft", "known_error": "In our tests its isomer shifts missed 27 measured ones by 0.12 mm/s on average, and its splittings were typically a quarter off, and too large for tin(II)."}, "notes": ["The parameters are for atoms at rest. Velocities are for the γ ray of 23.87 keV. The splitting has the sign of eQVzz, for the excited level's tabulated quadrupole moment Q of −132 mb (Stone, IAEA, INDC(NDS)-0833, 2021).", "The hyperfine field rests on the calculated magnetic order, leaves out its orbital and dipolar parts, and isn't given as a value. At Sb in Pd₂MnSb it was 15% too large (Phys. Rev. C 13, OSTI 7362589).", "The isomer shift is against CaSnO₃ or SnO₂, from the density at the nucleus by a straight line that is fitted to the measured shifts of 27 sites. How well it ranks similar crystals hasn't been tested.", "Spin–orbit coupling is left out, which can move the gradients at and beside Lu and Sn. In our tests it moved some heavy elements' by next to nothing, and Bi's in Bi₂Se₃ by over half.", "The gradients are those of the magnetic state, whose order, uneven filling of the orbitals or slight distortion can give a site a gradient or an asymmetry that the structure's symmetry forbids.", "Where the asymmetry is near 1, the signs and Vzz's axis say little."], "caution": "The crystal's structure or ground state is in some doubt; see the notes after the results.", "values": {"sites": {"Sn": {"isomer_shift_mm_per_s": 1.41, "quadrupole_splitting_mm_per_s": 0.67, "Vzz_1e21_V_per_m2": -7.24, "asymmetry": 0.88, "Vzz_axis": "towards a neighbouring Ni", "contact_hyperfine_field_T": null}}}, "structure": {"cell": {"a": 7.927, "b": 4.774, "c": 10.126}, "sites": [["Lu", "4c", 0.2471, 0.25, 0.0619], ["Ni", "4c", 0.0463, 0.25, 0.5996], ["Ni", "4c", 0.3111, 0.25, 0.7415], ["Ni", "4c", 0.4157, 0.25, 0.5165], ["Ni", "8d", 0.0661, 0.5, 0.8097], ["Sn", "4c", 0.1399, 0.25, 0.3621]], "relaxed_in": "r²SCAN", "starting_structure": "a calculated one from the Materials Project"}, "ground_state": {"method": "r²SCAN", "program": "dft", "energy_above_hull_meV_per_atom": 0, "magnetic_order": "ferromagnetic", "kind_of_order_is_decided_in_this_method": false}, "notes_on_the_results": {"notes": ["At Sn the calculation gives a contact hyperfine field of +9.5 T, counted as positive along the crystal's net spin moment.", "By Löwdin's projections, Sn's valence shell holds 1.36 s and 3.15 p electrons, of which the p orbital along the axis of Vzz holds 1.09 electrons, and the two across it 1.03 each on average. These counts move charge from anions to cations, so they compare only between sites with like neighbours, and to about 0.03 electron. In our tests an imbalance of under 0.2 electron followed the gradient poorly. In a few test crystals an s electron was worth about +3.6 mm/s of shift, and a p electron −0.4.", "The remaining notes are on the crystal's structure and ground state.", "The magnetic order is undecided, since the lowest states are too close to rank with confidence. DFT often gives a metal weak moments that the real one lacks, so this one's may not be real."]}, "run_times": {"this_property": ["r²SCAN single point with electric field gradients, 2 runs (28 atoms, spin-polarised): 96 s (144 k-points) and 2.5 min (280 k-points) on 16 vCPUs (AMD EPYC).", "r²SCAN single point (28 atoms, 240 k-points, spin-polarised): 2.7 min on 16 vCPUs (AMD EPYC).", "Together these used 1.8 vCPU-hours."]}}